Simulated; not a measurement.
{"formula": "AgPtH2Cl8", "space_group": "C2/m", "property": "relaxed structure and formation energy", "method": {"name": "r²SCAN+rVV10", "program": "dft", "known_error": "On molecular and organic crystals with hydrogen in our tests, none with a Hubbard U, it put 14 formation energies 0.1 eV per atom below their measured enthalpies, and made volumes 5% too small, on average. Its competing phases and elements may have used any of our builds. Put on one zero, their energies agreed within 0.13 meV per atom in nine of ten, but about one magnetic run in fifty ended in another state."}, "notes": ["The values with spin–orbit coupling rest on a further run, with no atom moved and the spins started along c. All the others leave it out.", "The hull is built from a list of measured and predicted phases of these elements, in the same method. Most of those were relaxed by a learned potential and then loosely by DFT, which in a few left the potential's cell as it was.", "In our tests the cohesive energies of 22 transition metals missed by 0.4 eV per atom on average, and a compound carries its elements' errors in proportion.", "A label such as Cl1 counts that element's sites, in the structure's order.", "Through its 6 Cl, Ag shares edges with 2 Pt. Through its 6 Cl, Pt shares edges with 2 Ag.", "The formation energy is relative to fcc Ag, fcc Pt, H₂ molecules and Cl₂ molecules.", "Our list of phases has no other structure of this formula, so none was compared.", "Its gap is called direct or indirect in the zone of the magnetic cell, which is twice as large as the crystal's primitive cell and folds its bands.", "Without a U, the gap in r²SCAN+rVV10 of a compound with moments on an open d shell can be several times too narrow.", "r²SCAN+rVV10 can choose the wrong magnetic order, or give one to a crystal that really has none."], "values": {"formation_energy_eV_per_atom": -0.629, "energy_above_hull_meV_per_atom": 10, "cohesive_energy_eV_per_atom": 2.67, "band_gap_eV": 0.16, "gap_is_direct": false, "least_direct_gap_eV": 0.25, "density_g_per_cm3": 3.71, "volume_Å3_per_atom": 21.95, "magnetic_order": "antiferromagnetic", "kind_of_order_is_decided_in_this_method": true, "net_moment_μB_per_formula_unit": 0.0, "formation_energy_with_spin_orbit_eV_per_atom": -0.633, "band_gap_with_spin_orbit_eV": 0.15, "dimensions_of_bonding": 1, "is_polar": false, "nearest_neighbours_Å": {"H–Cl": 1.32, "Pt–Cl": 2.33, "Ag–Cl": 2.48}, "neighbours": {"Ag": "6 Cl (4 at 2.48 and 2 at 2.90 Å) [AgCl₆ octahedron, uneven bonds, angles 82 to 98°]", "Pt": "6 Cl (4 at 2.33 and 2 at 2.34 Å) [PtCl₆ octahedron]", "H": "1 Cl at 1.32 Å, facing 1 Cl at 2.11 Å (Cl–H···Cl 175°)", "Cl1": "1 H at 2.11 Å (bonded to another atom) and 1 Pt at 2.34 Å", "Cl2": "1 H at 1.32 Å and 1 Ag at 2.90 Å", "Cl3": "1 Pt at 2.33 Å and 1 Ag at 2.48 Å (Pt–Cl–Ag 94°)"}, "shortest_distances_of_other_pairs_Å": {"Ag–Pt": 3.52}, "lowest_mixture_of_other_formulas": [{"formula": "AgPtCl6", "space_group": "P-31c", "share_of_atoms": 0.667, "formation_energy_eV_per_atom": -0.642, "structure_is_by_analogy": true}, {"formula": "HCl", "space_group": "Cmc2_1", "share_of_atoms": 0.333, "formation_energy_eV_per_atom": -0.632, "structure_is_from": "the Materials Project"}], "energy_above_that_mixture_meV_per_atom": 10}, "structure": {"cell": {"a": 9.623, "b": 7.772, "c": 7.045, "beta": 91.72}, "sites": [["Ag", "2a", 0, 0, 0], ["Pt", "2c", 0, 0, 0.5], ["H", "4i", 0.2855, 0, 0.8002], ["Cl", "4i", 0.2428, 0, 0.5053], ["Cl", "4i", 0.3008, 0, 0.9873], ["Cl", "8j", 0.0016, 0.2105, 0.7348]], "relaxed_in": "r²SCAN+rVV10", "before_relaxation": {"source": "a calculated one from the Alexandria database", "space_group": "P-1", "cell": {"a": 6.531, "b": 7.032, "c": 7.201, "alpha": 89.07, "beta": 88.76, "gamma": 81.85}, "sites": [["Ag", "1a", 0, 0, 0], ["Pt", "1b", 0, 0, 0.5], ["H", "2i", 0.2523, 0.3048, 0.2007], ["Cl", "2i", 0.1979, 0.2541, 0.492], ["Cl", "2i", 0.2107, 0.8422, 0.2655], ["Cl", "2i", 0.2135, 0.8465, 0.7316], ["Cl", "2i", 0.2782, 0.3198, 0.0193]]}}, "notes_on_the_results": {"notes": ["DFT reaches this structure both by itself and after a learned potential has taken the relaxation's first steps. No distortion of lower symmetry was looked for, except any that an order of spins or orbitals brings, so the crystal may be unstable against one.", "The crystal's relaxation began in space group P-1 with 12 atoms in the primitive cell, and ended within 0.03 Å of the higher symmetry of space group C2/m.", "The strongest bonds, judged by their lengths, form chains, and the shortest contact between those is H–Cl at 3.11 Å. Between atoms other than H it is Cl–Cl at 3.49 Å.", "Spin–orbit coupling changes the gap by at most a third, and on average narrows the direct gaps by under a third of the least one, so the bands are taken not to be inverted by it."]}, "run_times": {"relaxation_and_ground_state": ["The learned potential PET-MAD, first guess at the structure, which DFT may not use (12 atoms): 11 s on 4 vCPUs (AMD EPYC).", "r²SCAN+rVV10 single point, 17 runs (spin-polarised): from 7 s (12 atoms, 60 k-points, light settings) to 26 s (24 atoms, 32 k-points, light settings) on 16 vCPUs, summing to 4.0 min.", "r²SCAN+rVV10 single point (12 atoms, 64 k-points, light settings): 9 s on 4 vCPUs (Intel Xeon).", "r²SCAN+rVV10 relaxation, 10 runs: from 14 s (12 atoms, 60 k-points, spin-polarised, 2 steps) to 2.1 min (24 atoms, 80 k-points, spin-polarised, 8 steps) on 16 vCPUs, summing to 9.0 min.", "r²SCAN+rVV10 single point with band energies, 4 runs (24 atoms, spin-polarised): from 18 s (24 k-points, bands at 12 k-points) to 2.8 min (192 k-points, bands at 81 k-points) on 16 vCPUs (Intel Xeon), summing to 6.7 min.", "r²SCAN+rVV10+SOC single point with band energies, 2 runs (24 atoms, 24 k-points): 34 s (with a search for the band edges over many further k-points) and 65 s (bands at 12 k-points) on 16 vCPUs.", "Together these used 5.7 vCPU-hours."]}}